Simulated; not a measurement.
{"formula": "K3PbMg2Cl9", "space_group": "P-3m1", "property": "effective masses", "method": {"name": "r²SCAN+rVV10 without spin–orbit coupling or phonons, as the bare bands' conductivity masses, averaged over each edge's carriers at 300 K", "program": "The DFT code and BoltzTraP2 26.3.1"}, "notes": ["A carrier's mass is the harmonic mean over directions.", "The distance to the next band is the least at one k-point, among the states within 0.1 eV of the edge.", "Spin–orbit coupling on its heavy atoms can change the masses markedly.", "The remaining notes are on the crystal's structure and ground state.", "Without spin–orbit coupling, the gap in r²SCAN+rVV10 of a halide of Tl or Pb is typically about 10% too narrow.", "With spin–orbit coupling a gap in r²SCAN+rVV10 is usually too narrow, so it needn't be nearer the real one than the gap without."], "caution": "Some of these results are doubtful; see the notes after them.", "values": {"electron_mass_mₑ": 1.5, "electron_masses_by_direction_mₑ": {"in the ab plane": 1.2, "along c": 3.8}, "electron_density_of_states_mass_mₑ": 2.7, "effective_density_of_conduction_states_at_300_K_per_cm3": 1.1e+20, "conduction_bottom_at": "A", "distance_to_the_next_conduction_band_eV": 0.11, "hole_mass_mₑ": 3.5, "hole_masses_by_direction_mₑ": {"in the ab plane": 2.5, "along c": 20}, "hole_density_of_states_mass_mₑ": 5.3, "effective_density_of_valence_states_at_300_K_per_cm3": 3e+20, "valence_top_at": "K", "distance_to_the_next_valence_band_eV": 0.31}, "structure": {"cell": {"a": 7.147, "c": 9.363}, "sites": [["K", "1a", 0, 0, 0], ["K", "2d", "1/3", "2/3", 0.2774], ["Pb", "1b", 0, 0, 0.5], ["Mg", "2d", "1/3", "2/3", 0.8454], ["Cl", "3e", 0.5, 0, 0], ["Cl", "6i", 0.1709, 0.8291, 0.6976]], "relaxed_in": "r²SCAN+rVV10", "starting_structure": "a calculated one from the Alexandria database"}, "ground_state": {"method": "r²SCAN+rVV10", "program": "dft", "energy_above_hull_meV_per_atom": 69, "magnetic_order": "none"}, "notes_on_the_results": {"on_the_method": {"known_error": "We have no test on bands as narrow as its holes', whose masses depend strongly on the functional, and whose real carriers often hop as small polarons."}}, "run_times": {"this_property": ["r²SCAN+rVV10 single point with band energies, 6 runs (15 atoms, 36 k-points): from 7 s (bands at 29 k-points) to 37 s (bands at 320 k-points) on 16 vCPUs (Intel Xeon), summing to 2.2 min.", "BoltzTraP2, band interpolation and Boltzmann transport (15 atoms, 7 bands, 413 irreducible k-points): 10 s on 4 vCPUs (Intel Xeon).", "Together these used 36 vCPU-minutes."]}}